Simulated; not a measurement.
{"formula": "LaSe2", "space_group": "P4bm", "property": "spin–orbit splittings at the band edges", "method": {"name": "r²SCAN with spin–orbit coupling", "program": "dft", "known_error": "In our tests on 11 semiconductors with no atom heavier than tellurium, r²SCAN's split-off energies were typically 5% under the measured ones (in Carrier and Wei, arXiv:cond-mat/0403409), while its gaps are usually too narrow, and its spin splittings have had only one test against measurement (Sakano et al., arXiv:1205.3005)."}, "notes": ["The bands, and so the gap, were made self-consistent with spin–orbit coupling, with no atom moved.", "Coordinates of k are in the reciprocal axes of the conventional cell."], "caution": "The crystal's structure or ground state is in some doubt; see the notes after the results.", "values": {"r²SCAN_gap_without_the_coupling_eV": 0.51, "r²SCAN_gap_with_the_coupling_eV": 0.5, "valence_top_at": "near k = (0.28, 0.27, 0.44)", "conduction_bottom_at": "Γ", "valence_spin_splitting_meV": 6, "conduction_spin_splitting_meV": 0, "conduction_spin_splitting_coefficient_α_eV_Å": "under 0.05"}, "measured": ["Measured on LaSe2 (P21/c): band gap 1.06 eV (film, optical transmission)."], "structure": {"cell": {"a": 8.51, "c": 8.592}, "sites": [["La", "2a", 0, 0, 0], ["La", "2b", 0.5, 0, 0.0032], ["La", "4c", 0.2375, 0.7375, 0.5545], ["Se", "2a", 0, 0, 0.6401], ["Se", "2b", 0.5, 0, 0.6455], ["Se", "4c", 0.2466, 0.7466, 0.9117], ["Se", "8d", 0.0379, 0.2535, 0.2759]], "relaxed_in": "r²SCAN+rVV10", "starting_structure": "a guess, made by putting other elements into another crystal's structure, and relaxing or resizing it with learned potentials"}, "ground_state": {"method": "r²SCAN+rVV10", "program": "dft", "energy_above_hull_meV_per_atom": 0, "magnetic_order": "none"}, "notes_on_the_results": {"notes": ["Without the coupling, neither edge is a threefold level that lies clear of the other bands, so no split-off energy is given.", "Spins at the valence edge: the band's two branches lie 5.8 meV apart. The edge is a valley away from the k-points at which time reversal makes them meet, so it has no linear coefficient.", "Spins at the conduction edge: the band's two branches lie within 1 meV of each other. Near Γ they have no splitting that is linear in k, or one with a coefficient under 0.05 eV Å.", "The remaining notes are on the crystal's structure and ground state.", "In r²SCAN+rVV10, a gap as narrow as this crystal's is often half the real one, or less."]}, "run_times": {"this_property": ["r²SCAN single point, 2 runs (24 atoms): 35 s (54 k-points) and 50 s (3×3×3 k-mesh) on 4 vCPUs (Intel Xeon).", "r²SCAN single point with band energies, 3 runs (24 atoms, 36 k-points): from 18 s (bands at 11 k-points) to 58 s (bands at 47 k-points) on 16 vCPUs, summing to 97 s.", "r²SCAN+SOC single point with band energies (24 atoms, 36 k-points, with a search for the band edges over many further k-points): 7.5 min on 16 vCPUs (Intel Xeon).", "Together these used 2.5 vCPU-hours."]}}